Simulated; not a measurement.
{"formula": "Mg2CdZnO4", "space_group": "I-42m", "property": "point defect", "of": {"defect": "V on Mg's site"}, "method": {"name": "HSE06 supercell at one k-point, with the atoms held where r²SCAN left them after a search in PBEsol, and corrected for its size", "program": "VASP 6.6.1, with our DFT code for the band gap and the permittivities, and pydefect 0.10.1 for the correction", "known_error": "Twelve levels of V to Ni in five semiconductors, none an oxide or halide, lay 0.2 eV too near the valence band on average and up to 0.75."}, "notes": ["Charges from +3 to +1 were calculated, in a supercell of 80 atoms whose images lie 10.4 Å apart. There, at one mean-value k-point, away from Γ, VASP relaxed twelve defect structures with PBEsol, and then, with r²SCAN, the best at each charge that the defect held. A relaxation stops, often at its first step in the second functional, once it is predicted to gain under 4 meV more in the first or 8 meV in the second, and that gain is counted. One that runs out of steps may have up to 50 meV left. The size correction (after Kumagai and Oba) uses a static permittivity of 7.2 to 7.5 by axis.", "Only the nearest neighbours are listed, so longer bonds may be left out.", "The remaining notes are on the crystal's structure and ground state.", "The gap of an oxide of Zn, Cd, In or tetravalent Sn in r²SCAN is often half the real one."], "caution": "Some of these results are doubtful; see the notes after them.", "structure": {"cell": {"a": 4.707, "c": 9.241}, "sites": [["Mg", "4d", 0, 0.5, 0.25], ["Cd", "2a", 0, 0, 0], ["Zn", "2b", 0, 0, 0.5], ["O", "8i", 0.2304, 0.2304, 0.3649]], "relaxed_in": "r²SCAN", "starting_structure": "a calculated one from the Alexandria database"}, "values": {"host_band_gap_eV": 2.99, "stable_charges": [3, 2, 1, 0], "further_charges_may_be_stable": true, "transition_levels": [{"charges": "+3/+2", "above_valence_band_eV": 0.59, "below_conduction_band_eV": 2.39}, {"charges": "+2/+1", "above_valence_band_eV": 1.68, "below_conduction_band_eV": 1.31}, {"charges": "+1/0", "above_valence_band_eV": null, "below_conduction_band_eV": null}]}, "ground_state": {"method": "r²SCAN", "program": "our DFT code", "energy_above_hull_meV_per_atom": 99, "magnetic_order": "none"}, "notes_on_the_results": {"notes": ["VASP then ran HSE06 on three of the defect's structures and on the perfect cell, with the atoms held. Those are the states that were stable in r²SCAN or might become so, with any other spin that lay lowest in PBEsol but that neither of the two could hold, and the hybrid hasn't tested any other charge. The valence-band top is the perfect cell's highest level, moved by r²SCAN's step from its k-point to the true top, and the gap of 3.0 eV is HSE06's by our DFT code.", "As the Fermi level rises through the gap, the defect's charge goes from +3 to +2, then +1, then 0. (+3/+2) lies 0.59 eV above the valence-band top and 2.39 eV below the conduction-band bottom. (+2/+1) lies 1.68 eV above the valence-band top and 1.31 eV below the conduction-band bottom. (+1/0) isn't settled: at a charge of 0, a further electron may well be held like the one before it, but this method can't show by how much. It isn't known whether the defect can turn negative.", "Counting from the valence-band top, the study from r²SCAN's energies, in the same gap, has (+3/+2) at 1.08 eV; (+2/+1) at 2.01 eV; (+1/0) not settled.", "At a charge of +3, it has 4 O at 1.74 Å, where Mg had 4 O at 1.98 Å. At a charge of +2, with one unpaired electron and 98% of the atoms' spin on one V, it has 4 O at 1.83 Å, where Mg had 4 O at 1.98 Å. At a charge of +1, with two unpaired electrons and 98% of the atoms' spin on one V, it has 4 O at 1.93 Å, where Mg had 4 O at 1.98 Å.", "At a charge of +3, HSE06 leaves a force of 0.7 eV/Å, net of any in the perfect cell, on an atom, so that state might gain up to some tenths of an eV by relaxing.", "At a charge of +1 at least one starting structure didn't settle, or rearranged the whole cell, and is left out. Where V has a partly filled d or f shell, its levels are less sure, since its structures and spins come from semilocal functionals, and a hybrid too can misplace such a shell.", "HSE06 often makes so wide a gap too narrow, by a few tenths of an eV or, in the widest, by over 2 eV, so levels may lie further from one edge or both than is given, and one just inside the true gap may be missed."]}, "run_times": {"this_property": ["Our DFT code, r²SCAN single point (8 atoms, 5×5×5 k-mesh): 4 s on 4 vCPUs (AMD EPYC 9R45).", "Our DFT code, HSE06 single point with band energies (8 atoms, 5×5×5 k-mesh, bands at 1 k-point): 26 s on 16 vCPUs (Intel Xeon).", "Our DFT code, r²SCAN single point with band energies (8 atoms, 6×6×6 k-mesh, bands at 4 k-points): 7 s on 4 vCPUs (Intel Xeon).", "Our DFT code, r²SCAN DFPT Γ-point phonons, permittivity and Born charges with their ground state (8 atoms, 128 k-points, further k-points of its own for the field's response): 39 s on 4 vCPUs (AMD EPYC).", "pydefect, finite-size charge corrections, 16 runs: 2 to 3 s each on 4 vCPUs, summing to 37 s.", "Its runs, timed or not, include those on the perfect crystal, and the semilocal search for the defect's structures."]}}